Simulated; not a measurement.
{"formula": "Sr5NpN5", "space_group": "C2", "property": "Mössbauer parameters", "of": {"nucleus": "237Np"}, "method": {"name": "r²SCAN", "program": "dft", "known_error": "In our tests its isomer shifts missed 6 measured ones by 6 mm/s on average, of a range of 92."}, "notes": ["The parameters are for atoms at rest. They are calculated with harder PAW data than usual. Velocities are for the γ ray of 59.54 keV. The coupling is eQVzz, for the ground level's tabulated quadrupole moment Q of +3886 mb (Stone, IAEA, INDC(NDS)-0833, 2021).", "The isomer shift is against NpAl₂, from the density at the nucleus by a straight line that is fitted to the measured shifts of 6 sites. So few sites, of which only one is in a metal, make the known error itself unsure. The one of Np(VI) was missed by 16 mm/s when it was left out of the fit. We haven't compared this nucleus's calculated couplings with measured ones.", "Spin–orbit coupling is left out, which can move the gradients at and beside Np. In our tests it moved some heavy elements' by next to nothing, and Bi's in Bi₂Se₃ by over half.", "The gradients are those of the magnetic state, whose order, uneven filling of the orbitals or slight distortion can give a site a gradient or an asymmetry that the structure's symmetry forbids.", "The remaining notes are on the crystal's structure and ground state.", "A partly filled 5f shell has several states in r²SCAN, and a calculation can end in one that is up to 0.1 eV per atom above the lowest, with another gap and another ranking of the magnetic orders.", "The ground state's moments on neptunium are the spins alone, without the orbital moments that spin–orbit coupling brings. The real moments on neptunium, and their order, may be quite different, or they may vanish.", "r²SCAN puts the filled 5f levels of neptunium too high and the empty ones too low, so the real gap may be much wider than r²SCAN's.", "r²SCAN can choose the wrong magnetic order, or give one to a crystal that really has none."], "structure": {"cell": {"a": 11.64, "b": 5.275, "c": 7.319, "beta": 108.68}, "sites": [["Sr", "2a", 0, 0, 0], ["Sr", "4c", 0.1695, 0.5015, 0.3458], ["Sr", "4c", 0.1756, 0.5037, 0.8125], ["Np", "2b", 0, 0.9873, 0.5], ["N", "2b", 0, 0.5672, 0.5], ["N", "4c", 0.1411, 0.0052, 0.782], ["N", "4c", 0.137, 0.0025, 0.358]], "relaxed_in": "r²SCAN", "starting_structure": "a calculated one from the Alexandria database"}, "values": {"sites": {"Np": {"isomer_shift_mm_per_s": -45, "quadrupole_coupling_mm_per_s": null}}}, "ground_state": {"method": "r²SCAN", "program": "dft", "energy_above_hull_meV_per_atom": 40, "magnetic_order": "antiferromagnetic"}, "notes_on_the_results": {"notes": ["At Np the calculation gives a quadrupole coupling eQVzz of +90.91 mm/s, from Vzz = +46.5 along b (towards a neighbouring N) and η = 0.07, with Vzz in 10²¹ V/m².", "No quadrupole coupling is given as a value, since the f shell may be partly filled, and this calculation can't be relied on for which of its orbitals are filled.", "No hyperfine field is given, since at Np it usually comes mostly from the 5f electrons' orbital moment, which needs spin–orbit coupling."]}, "run_times": {"this_property": ["r²SCAN single point with electric field gradients (22 atoms, 96 k-points, spin-polarised, 800 eV cutoff): 5.8 min on 16 vCPUs (Intel Xeon)."]}}